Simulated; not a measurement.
{"formula": "Sc5Si2Sb", "space_group": "I4/mcm", "property": "relaxed structure and formation energy", "method": {"name": "r²SCAN", "program": "dft", "known_error": "On alloys and other crystals with few anions or none in our tests, it missed measured formation enthalpies by 0.05 eV per atom and volumes by 1.5% on average. Its competing phases and elements may have used any of our builds. Put on one zero, their energies agreed within 0.13 meV per atom in nine of ten, but about one magnetic run in fifty ended in another state."}, "notes": ["A learned potential took the relaxation's first steps, and DFT finished it. No distortion of lower symmetry was looked for, except any that an order of spins or orbitals brings, so the crystal may be unstable against one.", "The values with spin–orbit coupling rest on a further run, with no atom moved and the spins started along c. All the others leave it out.", "The hull is built from a list of measured and predicted phases of these elements, in the same method. Most of those were relaxed by a learned potential and then loosely by DFT, which in a few left the potential's cell as it was.", "In our tests the cohesive energies of 22 transition metals missed by 0.4 eV per atom on average, and a compound carries its elements' errors in proportion.", "The states at the Fermi level are averaged over about 0.1 eV.", "A label such as Sc1 counts that element's sites, in the structure's order.", "The formation energy is relative to hcp Sc (ferromagnetic in r²SCAN, unlike the real metal; the moments lower that metal by about 40 meV per Sc atom), diamond Si and rhombohedral Sb.", "Our list of phases has no other structure of this formula, so none was compared.", "r²SCAN can give a metal moments that are too large, or that the real one lacks, and can choose the wrong order."], "values": {"formation_energy_eV_per_atom": -0.841, "energy_above_hull_meV_per_atom": 23, "cohesive_energy_eV_per_atom": 4.84, "band_gap_eV": 0.0, "states_at_fermi_level_per_eV_per_atom": 0.72, "unenhanced_sommerfeld_coefficient_mJ_per_K2_per_mol_of_atoms": 1.7, "density_g_per_cm3": 4.03, "volume_Å3_per_atom": 20.76, "magnetic_order": "ferromagnetic", "kind_of_order_is_decided_in_this_method": true, "net_moment_μB_per_formula_unit": 2.25, "formation_energy_with_spin_orbit_eV_per_atom": -0.84, "band_gap_with_spin_orbit_eV": 0.0, "states_at_fermi_level_with_spin_orbit_per_eV_per_atom": 0.73, "dimensions_of_bonding": 3, "is_polar": false, "nearest_neighbours_Å": {"Si–Si": 2.66, "Sc–Si": 2.75, "Sc–Sb": 3.03}, "neighbours": {"Sc1": "4 Si at 2.80 Å, 8 Sc at 3.24 Å and 2 Sb at 3.24 Å", "Sc2": "3 Si (1 at 2.75 and 2 at 2.81 Å), 2 Sb at 3.03 Å and 11 Sc at 3.24 to 3.78 Å", "Si": "1 Si at 2.66 Å and 8 Sc (2 at 2.75, 2 at 2.80 and 4 at 2.81 Å)", "Sb": "10 Sc (8 at 3.03 and 2 at 3.24 Å)"}, "lowest_mixture_of_other_formulas": [{"formula": "Sc5Si3", "space_group": "P6_3/mcm", "share_of_atoms": 0.667, "formation_energy_eV_per_atom": -0.81, "structure_is_from": "the Materials Project"}, {"formula": "Sc5Sb3", "space_group": "Pnma", "share_of_atoms": 0.333, "formation_energy_eV_per_atom": -0.973, "structure_is_from": "the Materials Project"}], "energy_above_that_mixture_meV_per_atom": 23}, "structure": {"cell": {"a": 7.158, "c": 12.962}, "sites": [["Sc", "4c", 0, 0, 0], ["Sc", "16l", 0.1647, 0.6647, 0.1408], ["Si", "8h", 0.3685, 0.8685, 0], ["Sb", "4a", 0, 0, 0.25]], "relaxed_in": "r²SCAN", "before_relaxation": {"source": "a calculated one from the Alexandria database", "space_group": "I4/mcm", "cell": {"a": 7.192, "c": 12.851}, "sites": [["Sc", "4c", 0, 0, 0], ["Sc", "16l", 0.1625, 0.6625, 0.1405], ["Si", "8h", 0.366, 0.866, 0], ["Sb", "4a", 0, 0, 0.25]]}}, "run_times": {"relaxation_and_ground_state": ["The learned potential PET-MAD, first guess at the structure, which DFT may not use (16 atoms): 14 s on 4 vCPUs (AMD EPYC).", "r²SCAN single point, 3 runs (16 atoms): from 13 s (147 k-points, light settings) to 28 s (128 k-points, spin-polarised, light settings) on 4 vCPUs (AMD EPYC), summing to 59 s.", "r²SCAN single point, 14 runs (spin-polarised): from 9 s to 63 s (both of those: 16 atoms, 147 k-points, light settings) on 16 vCPUs (AMD EPYC), summing to 7.0 min.", "r²SCAN relaxation, 3 runs (spin-polarised, 6 steps): from 22 s (16 atoms, 5×5×5 k-mesh) to 94 s (32 atoms, 64 k-points) on 16 vCPUs (AMD EPYC), summing to 3.3 min.", "r²SCAN single point, 3 runs (16 atoms, 147 k-points, spin-polarised, light settings): 46 s to 2.0 min each on 16 vCPUs (AMD EPYC), summing to 3.6 min.", "r²SCAN single point with band energies (16 atoms, 256 k-points, bands at 94 k-points, spin-polarised): 35 s on 16 vCPUs (AMD EPYC).", "r²SCAN single point with density of states (16 atoms, 75 k-points, 600-point k-mesh for the density of states, spin-polarised): 18 s on 16 vCPUs (AMD EPYC).", "r²SCAN+SOC single point with density of states (16 atoms, 75 k-points, 600-point k-mesh for the density of states): 58 s on 16 vCPUs (AMD EPYC).", "Together these used 4.3 vCPU-hours."]}}